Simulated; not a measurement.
{"formula": "CaLa2Ir9", "space_group": "R-3m", "property": "Bader charges", "method": {"name": "r²SCAN, with Bader's analysis of the density", "program": "our DFT code", "known_error": "In our tests on over 100 crystals, our DFT code's and VASP's mean charges of an element differed by 0.01 e in the median, and by about 0.3 e at most, in perchlorates, where our DFT code's match a calculation with all the electrons."}, "notes": ["Sites are numbered by element in the order of the structure's list, and are given only where an element's atoms differ by 0.05 e or more.", "A Bader charge is not an oxidation state: in a salt it's usually smaller, and in an alloy it also counts how the atoms share the space.", "Our own script averages the atoms' charges, and gives any maximum of the density on a bond between two like atoms of a non-metal or metalloid to those atoms.", "Electrons between the atoms, as in an electride, count as an atom's unless the density has a maximum there.", "The values leave out spin–orbit coupling."], "values": {"mean_charges_e": {"Ca": 1.45, "La": 1.54, "Ir": -0.5}, "charges_of_unlike_sites_e": {"Ir1": -0.75, "Ir2": -0.28, "Ir3": -0.54}, "mean_basin_volumes_Å3": {"Ca": 12.5, "La": 19.1, "Ir": 18.8}}, "structure": {"cell": {"a": 5.355, "c": 26.535}, "sites": [["Ca", "3a", 0, 0, 0], ["La", "6c", 0, 0, 0.1381], ["Ir", "3b", 0, 0, 0.5], ["Ir", "6c", 0, 0, 0.3311], ["Ir", "18h", 0.1639, 0.8361, 0.4127]], "relaxed_in": "r²SCAN", "starting_structure": "a calculated one from the Alexandria database"}, "ground_state": {"method": "r²SCAN", "program": "our DFT code", "energy_above_hull_meV_per_atom": 45, "magnetic_order": "none"}, "run_times": {"this_property": ["Our DFT code, r²SCAN single point with Bader charges (12 atoms, 500 k-points): 53 s on 4 vCPUs (Intel Xeon)."]}}